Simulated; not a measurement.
{"formula": "CuMg14FeO16", "space_group": "Pmmm", "property": "plasma frequency and Fermi velocity", "method": {"name": "r²SCAN+U (U = 2.5 eV on Fe)", "program": "The DFT code and BoltzTraP2 26.3.1", "known_error": "In our tests on 28 metals, its plasma frequencies missed the measured ones by 13% in the median and were mostly too high, most of all in the magnets Fe and FeSn, at 1.7 and 2.6 times the measured."}, "notes": ["BoltzTraP2 interpolated the bands from 325 irreducible k-points. The sums over the Fermi surface are at 300 K, without spin–orbit coupling. The plasma frequency is Drude's, unscreened. All electrons are taken to have one mean free path λ, which isn't calculated. Correlations that make electrons heavier are left out.", "These figures depend on the U, and this method can leave a real Mott insulator metallic.", "These are the figures of the magnetic order that is given, and can change much with that order.", "The remaining notes are on the crystal's structure and ground state.", "r²SCAN binds monovalent Cu in oxides too weakly against divalent Cu and the metal, by about 0.1 eV for each Cu atom in our test against measurement. So it makes Cu₂O unstable against CuO and Cu, though the real one is stable.", "r²SCAN+U can choose the wrong magnetic order, or give one to a crystal that really has none."], "caution": "Some of these results are doubtful; see the notes after them.", "structure": {"cell": {"a": 4.201, "b": 8.446, "c": 8.447}, "sites": [["Cu", "1a", 0, 0, 0], ["Mg", "1e", 0, 0.5, 0], ["Mg", "1g", 0, 0.5, 0.5], ["Mg", "2o", 0.5, 0.2488, 0], ["Mg", "2p", 0.5, 0.2511, 0.5], ["Mg", "2s", 0.5, 0, 0.2473], ["Mg", "2t", 0.5, 0.5, 0.2494], ["Mg", "4u", 0, 0.2503, 0.2485], ["Fe", "1c", 0, 0, 0.5], ["O", "1b", 0.5, 0, 0], ["O", "1d", 0.5, 0, 0.5], ["O", "1f", 0.5, 0.5, 0], ["O", "1h", 0.5, 0.5, 0.5], ["O", "2m", 0, 0.2543, 0], ["O", "2n", 0, 0.2553, 0.5], ["O", "2q", 0, 0, 0.2611], ["O", "2r", 0, 0.5, 0.2498], ["O", "4v", 0.5, 0.2487, 0.2499]], "relaxed_in": "r²SCAN+U (U = 2.5 eV on Fe)", "starting_structure": "a calculated one from the Materials Project"}, "values": {"plasma_frequency_eV": 1.1, "rms_fermi_velocity_1e5_m_per_s": 2.1, "resistivity_times_mean_free_path_1e-16_ohm_m2": 95.1, "lowest_plasma_frequency_eV": 0.11, "highest_plasma_frequency_eV": 1.73, "resistivity_times_mean_free_path_along_best_axis_1e-16_ohm_m2": 41.0, "resistivity_times_mean_free_path_along_worst_axis_1e-16_ohm_m2": null, "spin_polarisation_of_current_percent": 50}, "ground_state": {"method": "r²SCAN+U", "program": "dft", "energy_above_hull_meV_per_atom": 35, "magnetic_order": "ferrimagnetic", "kind_of_order_is_decided_in_this_method": false}, "notes_on_the_results": {"notes": ["The plasma frequency is 1.73 eV along a, 0.78 along c and 0.11 along b, with a root mean square of 1.10.", "The resistivity times λ is 41.0 × 10⁻¹⁶ Ω m² along a, 142 along c and 6700 along b, with a harmonic mean of 95.1. A product of over 999 isn't given as a value, since it is only rough, and the k-mesh's noise can make it far too low.", "The mean plasma frequency is 0.95 eV for the majority spin and 0.55 eV for the minority spin, which add in squares. In these sums the two spins have 0.06 and 0.04 states per eV and atom, with root-mean-square velocities of 2.34 and 1.67 × 10⁵ m/s. With one relaxation time, the current's spin polarisation is 50%, in favour of the majority spin.", "A plasma frequency under 0.2 eV may be mostly the k-mesh's noise.", "The remaining notes are on the crystal's structure and ground state.", "The magnetic order is undecided, since the lowest states are too close to rank with confidence.", "The ground state's Fermi level lies about 0.8 eV below a gap of about 1.4 eV, with 1 hole between them for every 32 atoms.", "The crystal comes out as a metal with its U, which suits insulators: a U favours moments, and an order of charges or orbitals that would open a gap can be missed."]}, "run_times": {"this_property": ["r²SCAN+U single point with band energies, 5 runs (32 atoms, 720 k-points, spin-polarised): from 69 s (bands at 60 k-points) to 2.0 min (bands at 325 k-points) on 16 vCPUs (AMD EPYC), summing to 8.4 min.", "BoltzTraP2, band interpolation and Boltzmann transport, 3 runs (32 atoms, 3 bands): from 2 s (60 irreducible k-points) to 3 s (325 irreducible k-points) on 4 vCPUs (AMD EPYC), summing to 7 s.", "Together these used 2.2 vCPU-hours."]}}